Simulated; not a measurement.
{"formula": "Ge3N4", "space_group": "P31c", "property": "point defect", "of": {"defect": "N vacancy", "site": ["N", "6c", 0.0032, 0.6835, 0.0428]}, "method": {"name": "r²SCAN supercell at one k-point, searched from several starting structures in PBEsol, corrected for its size, and set against HSE06's band edges", "program": "VASP 6.6.1, with our DFT code for the band edges and the permittivity, and pydefect 0.10.1 for the correction", "known_error": "Seven anion vacancies' levels were 0.6 eV from measured ones on average; formation energies were 0.5 eV off for Schottky and Frenkel pairs, nearly all in halides, and a like calculation of neutral oxygen vacancies was 0.8 eV off."}, "notes": ["The remaining notes are on the crystal's structure and ground state.", "The gap in r²SCAN is typically 20 to 30% too narrow, by our tests."], "caution": "Some of these results are doubtful; see the notes after them.", "structure": {"cell": {"a": 8.215, "c": 5.94}, "sites": [["Ge", "6c", 0.0823, 0.5115, 0], ["Ge", "6c", 0.0859, 0.8326, 0.2963], ["N", "2a", 0, 0, 0.2972], ["N", "2b", "1/3", "2/3", 0.9391], ["N", "6c", 0.0032, 0.6835, 0.0428], ["N", "6c", 0.0447, 0.3884, 0.2722]], "relaxed_in": "r²SCAN", "starting_structure": "a calculated one from the Materials Project"}, "values": {"host_band_gap_eV": 3.8, "stable_charges": [1, 0, -1, -2], "further_charges_may_be_stable": true, "transition_levels": [{"charges": "+1/0", "above_valence_band_eV": 1.85, "below_conduction_band_eV": 1.94}, {"charges": "0/-1", "above_valence_band_eV": 2.39, "below_conduction_band_eV": 1.4}, {"charges": "-1/-2", "above_valence_band_eV": 3.76, "below_conduction_band_eV": 0.04}], "formation_energy_with_fermi_level_at_valence_band_top_eV": {"+1": 0.85, "0": 2.71, "-1": 5.1, "-2": 8.86, "-3": 13.0}, "formation_energy_with_fermi_level_in_mid_gap_eV": 2.71, "growth_for_these_energies": {"chemical_potentials_from_elements_at_0_K_eV": {"N": -0.29}, "in_equilibrium_with": ["elemental Ge"]}, "unpaired_electrons": {"+1": 0, "0": 1, "-1": 0, "-2": 1}, "capture_of_a_carrier": {"charge_before": 1, "captures": "electron", "zero_phonon_line_eV": 1.94, "relaxation_energy_eV": 0.7, "mean_phonon_energy_meV": 65, "huang_rhys_factor": 10.7, "classical_barrier_to_nonradiative_capture_eV": 0.55, "emission_peak_if_radiative_eV": 1.25, "emission_width_at_300_K_eV": 0.55}}, "ground_state": {"method": "r²SCAN", "program": "our DFT code", "energy_above_hull_meV_per_atom": 0, "magnetic_order": "none"}, "notes_on_the_results": {"notes": ["Charges from +3 to −3 were calculated, in a supercell of 84 atoms whose images lie 10.1 Å apart. There, at one mean-value k-point, away from Γ, VASP relaxed 20 defect structures with PBEsol, and then, with r²SCAN, the best at each charge that the defect held. A relaxation stops, often at its first step in the second functional, once it is predicted to gain under 4 meV more in the first or 8 meV in the second, and that gain is counted. One that runs out of steps may have up to 50 meV left. The size correction (after Kumagai and Oba) uses a static permittivity of 9.1 to 9.2 by axis. Of three sites it is on the one that is lowest at a charge of +3, by 0.08 and 0.12 eV in PBEsol. Its other charges were started only there, and on another site its levels may differ. Of the four sites that N has, only three were calculated.", "Aligned by the mean electrostatic potential, HSE06's valence-band top lies 0.63 eV below r²SCAN's, and its conduction-band bottom 0.32 eV above r²SCAN's, whose gap is 2.84 eV with the supercell's settings. Unless it is said below, a deep level stays put while those edges move, so its depth changes by that edge's shift.", "At a charge of +1, its 3 nearest Ge (at first 1.84 Å away) move about 0.05 Å inwards. At a charge of 0, with one unpaired electron and 36% of the atoms' spin on one Ge, its 3 nearest Ge (at first 1.84 Å away) move by up to 0.2 Å inwards. At a charge of −1, its 3 nearest Ge (at first 1.84 Å away) move by up to 0.4 Å inwards. At a charge of −2, with one unpaired electron and 40% of the atoms' spin on two Ge, its 3 nearest Ge (at first 1.84 Å away) move about 0.2 Å inwards.", "By these energies the crystal can't form from N₂ at 1000 K and 1 bar (−1.03 eV for N), so the growth that needs the least of that gas is taken, whether or not it is the best.", "At a charge of +1 the defect can capture an electron from the conduction-band bottom, which frees 1.94 eV. The atoms then move, by 2.4 amu^½ Å in mass-weighted distance, and give 0.70 eV to phonons, so the emission peaks at 1.25 eV. Of that relaxation, 0.18 eV is the correction for the cell's size, mostly for the ions' polarisation beyond it. The motion and its forces are only those within the cell. By the forces that set off that motion, the phonons' mean energy is 65 meV, and so the Huang–Rhys factor is 11. That makes the band 0.50 eV wide at half its height in the cold, and 0.55 eV at 300 K. The two states' parabolas cross 0.55 eV up, which is the classical barrier to capture without light. Any error in HSE06's gap passes into these energies. Stiff modes rule the phonons' mean energy, so the Huang–Rhys factor is a lower bound. In our tests in GaN, this method's emission peaks were 0.15 to 0.9 eV too low.", "That near the conduction-band bottom, and at so high a charge, (−1/−2) may not lie in the gap at all, given the error of the correction for the cell's size.", "A separate search, for the crystal's doping limits, found this defect lower, with a formation energy at the valence-band top of 4.86 eV at a charge of −1, 8.33 eV at −2 and 12.16 eV at −3, though perhaps on another site. So a stable charge or a level may be missing or wrong here.", "At a charge of −3, where it isn't stable, the last carriers may be the band's own, which only so small a cell holds near the defect. The size correction reaches 1.9 eV, so the energy at a charge of −3 is less sure. The level (−1/−2) lies inside r²SCAN's own conduction band, and would leave the gap if it moved with that edge to HSE06's. HSE06 often makes so wide a gap too narrow, by a few tenths of an eV or, in the widest, by over 2 eV, so levels may lie further from one edge or both than is given, and one just inside the true gap may be missed. The edges' error also passes into the formation energies of charged states, and of those with a shallow or localised carrier."]}, "run_times": {"this_property": ["Our DFT code, r²SCAN single point (28 atoms, 36 k-points): 20 s on 4 vCPUs (AMD EPYC).", "Our DFT code, HSE06 single point with band energies (28 atoms, 36 k-points, bands at 1 k-point): 1.8 min on 16 vCPUs (AMD EPYC).", "Our DFT code, r²SCAN single point with band energies (28 atoms, 80 k-points, bands at 4 k-points): 23 s on 4 vCPUs (AMD EPYC).", "Our DFT code, r²SCAN DFPT Γ-point phonons, permittivity and Born charges with their ground state (28 atoms, 80 k-points, further k-points of its own for the field's response): 2.8 min on 16 vCPUs (AMD EPYC).", "pydefect, finite-size charge corrections, 22 runs: 2 to 4 s each on 4 vCPUs (AMD EPYC), summing to 65 s.", "Its runs, timed or not, include those on the perfect crystal, and any on an element, but not those behind its hull of competing phases."]}}